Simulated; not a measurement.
{"material": "amorphous Si₀.₆Hf₀.₄O₁.₄₅N₀.₃₆ on monolayer WS₂", "family": "amorphous insulators on monolayer channels", "design": {"channel": "WS2", "host": "Si", "guest": "Hf", "share": 0.4, "nitrogen": 0.2}, "what": "band alignment of amorphous Si₀.₆Hf₀.₄O₁.₄₅N₀.₃₆ and monolayer WS₂, as the mean of 16 stacks", "method": "A stack is periodic, with one perfect trigonal prismatic sheet of 12 formula units between the two faces of a film of the insulator. The film was melted and quenched alone by the learned potential PET-MAD, with every mass set to 25 u, and four hydrogens on each face, which extra anions balance (two H₂O in an oxide). Restraints kept it within 21 Å, the anions apart, and each hydrogen on an anion near its face. That potential, with D3's dispersion, laid the sheet on the film and set the stack's height. Then r²SCAN+rVV10 relaxed its atoms for up to about eight steps at Γ, and r²SCAN at one other k-point lined up the sheet and the film's middle by the potentials at their atoms. The insulator's edges are medians over 6 cells of the glass alone, which PET-MAD quenched and r²SCAN relaxed. They are from PBE0 with 1/ε∞ of exact exchange, in one snapshot of PET-MAD's zero-point and 300 K vibrations. The sheet is cut from the 2H crystal, as r²SCAN+rVV10 relaxes that. Its edges are the free sheet's in HSE06, each moved as spin–orbit coupling moves r²SCAN's. The code is our DFT code, but for the crystal, the spin–orbit shifts and the glass's ε∞, which are VASP's. The optical permittivity is from r²SCAN in VASP.", "check_against_measurements": {"summary": "This method failed its check, against 20 barriers for holes by photoemission on MoS₂ and WS₂ of one or more layers. A change of insulator was 1.31 eV off (root mean square), where 0.5 was allowed and predicting no change gives 1.28. The values were 1.0 eV off, and the worst, one each of TiO₂ and ZnO, 2.5 eV. Three changes of channel on silica were 0.95 eV off, against 0.57. Six conduction edges by internal photoemission were from 0.4 eV too low to 1.4 eV too high. These figures are from before hydrogen was tethered to the anions in the melt. The channel's gap, which the barrier for electrons subtracts, is unchecked, as are the density, the permittivity and the bonds.", "properties": {}}, "caveats": ["The barriers rest on the dipoles of the film's faces, which the potential and the assumed amount of hydrogen set, and the standard errors leave that out. The potential feels no long-range field, and nothing keeps a film unpolarised. So a stack's barriers are for the film's middle, between faces whose own can differ by 2 eV. An insulator that is grown on a sheet may meet it quite differently, and its screening of the sheet's gap isn't included.", "A stack has a gap if r²SCAN gives it over 0.3 eV at its one k-point. The others are averaged in, and the mean is unsound if they are the majority.", "By our own rule, a cell is partly crystallised if its cations' strongest Bragg peak is over half a perfect crystal's. Glassy ones have 0.15 to 0.4 of it, and some lie between.", "The hybrid's gaps of these glasses can miss those of real films by about 2 eV either way. Silica's is 9.9 eV against a measured 8.9 (Afanas'ev and Stesmans, 2000).", "The quick quench leaves defects in some films, such as molecules of water, or silicon with under four anions."], "against_photoemission": "This very pair wasn't compared. In the check's SiO₂ on monolayer WS₂, the barrier for holes is 0.97 eV above one group's measured value. In the check's SiO₂ on multilayer WS₂, the insulator's conduction edge over the channel's valence edge is 0.59 eV above one group's measured value, and the barrier for holes is 0.85 eV above one group's measured value. Nitrogen moves the valence edge, and this design may miss by another amount.", "percent_of_stacks_with_a_gap": 93.75, "channel_gap_ev": 2.09, "values": {"electron_barrier_ev": 1.906, "hole_barrier_ev": 2.307, "insulator_gap_ev": 6.303, "density_g_cm3": 4.781, "optical_permittivity": 3.08}, "standard_errors_of_sampling": {"electron_barrier_ev": 0.195, "hole_barrier_ev": 0.192, "insulator_gap_ev": 0.152, "density_g_cm3": 0.143, "optical_permittivity": 0.065}, "standard_deviation_between_stacks_ev": 0.682, "with_the_glass_edges_from": {"r2scan": {"electron_barrier_ev": 1.135, "hole_barrier_ev": 1.02}, "hse06": {"electron_barrier_ev": 1.495, "hole_barrier_ev": 1.639}, "dielectric_dependent_pbe0_at_rest": {"electron_barrier_ev": 2.101, "hole_barrier_ev": 2.447}}, "partly_crystallised_but_counted_with_the_rest": {"stacks": "0 of 16", "cells_of_the_glass": "0 of 6"}, "estimate_for_four_sheets": {"how": "No such stack was calculated. Four free sheets' edges are placed by the potentials at their outermost sheet's atoms, in the monolayer's line-up. They are from a 6×6 k-mesh, which can widen the gap by about 0.1 eV.", "electron_barrier_ev": 1.941, "hole_barrier_ev": 2.688, "channel_gap_ev": 1.674}, "definitions": "The barrier for holes is the channel's valence edge less the insulator's, and that for electrons is the insulator's conduction edge less the channel's. By our own rule, the glass's valence edge passes over one filled level for every 20 anions, which in oxides usually puts it 0.2 to 0.7 eV under the highest, and with nitrogen can put it further. Its conduction edge passes over up to as many empty levels that are spread over fewer than ten atoms.", "run_times": ["r²SCAN and HSE06 on the channel in our DFT code, 2 runs (3 to 12 atoms): 22 to 28 s each on 16 vCPUs (AMD EPYC, Intel Xeon).", "melt, quench and vibrations of the glass with PET-MAD, 6 runs (113 atoms): 1,573 to 2,464 s each on 4 vCPUs (AMD EPYC, Intel Xeon).", "r²SCAN relaxation of the glass in our DFT code, 6 runs (113 atoms): 252 to 396 s each on 16 vCPUs (AMD EPYC).", "levels of the glass in our DFT code, once with HSE06 and twice with dielectric-dependent PBE0, 6 runs (113 atoms): 564 to 727 s each on 16 vCPUs (AMD EPYC, Intel Xeon).", "melt and quench of the film with PET-MAD, 16 runs (133 atoms): 2,089 to 2,672 s each on 4 vCPUs (AMD EPYC).", "relaxation of the sheet on the film with PET-MAD and D3, 16 runs (169 atoms): 329 to 897 s each on 4 vCPUs (AMD EPYC).", "r²SCAN+rVV10 relaxation of the stack in our DFT code, 16 runs (169 atoms): 70 to 171 s each on 16 vCPUs (AMD EPYC, Intel Xeon)."]}